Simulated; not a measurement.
{"formula": "K3AmF8", "space_group": "I4/mmm", "property": "refractive index and optical absorption", "method": {"name": "r²SCAN by independent particles, moved to HSE06's gap, without excitons, local fields, phonons or spin–orbit coupling", "program": "dft", "known_error": "We have no test on magnets, and in our tests on 54 other crystals with direct gaps over 1.2 eV, it missed the refractive index measured below the gap by 3% on average."}, "notes": ["Spin–orbit coupling, which is left out, splits a partly filled f shell, and may change the gap and this spectrum markedly.", "The onsets share the error of HSE06's gap. We have no test on such magnets, and in our tests on four magnetic dioxides of actinides HSE06 missed the measured gap by 0.3 eV on average.", "Coordinates of k are in the reciprocal axes of the conventional cell.", "The remaining notes are on the crystal's structure and ground state.", "Nearly all the compounds of Am from which the hull is built are copies of like elements' compounds, so a missing competing phase is likelier than usual.", "A partly filled 5f shell has several states in r²SCAN, and a calculation can end in one that is up to 0.1 eV per atom above the lowest, with another gap and another ranking of the magnetic orders. In our tests against measurement, r²SCAN bound trivalent americium too weakly, by about 0.8 eV for each Am atom, and tetravalent by 0.4. So it can make americium divalent where it really isn't.", "r²SCAN puts the filled 5f levels of americium too high and the empty ones too low, so the real gap may be much wider than r²SCAN's, as it was by 1.5 to 2 eV in our tests of three dioxides.", "r²SCAN can choose the wrong magnetic order, or give one to a crystal that really has none."], "caution": "Some of these results are doubtful; see the notes after them.", "structure": {"cell": {"a": 5.861, "c": 11.793}, "sites": [["K", "2a", 0, 0, 0], ["K", "4d", 0, 0.5, 0.25], ["Am", "2b", 0, 0, 0.5], ["F", "16m", 0.213, 0.213, 0.3912]], "relaxed_in": "r²SCAN", "starting_structure": "a guess, made by putting other elements into another crystal's structure, with its cell estimated from like compounds, by learned potentials and a fit to DFT's volumes"}, "values": {"refractive_index_at_long_wavelengths": 1.58, "electronic_permittivity": 2.51, "refractive_index_at_589_nm": 1.63, "refractive_index_at_589_nm_by_polarisation": {"across c": 1.62, "along c": 1.65}, "birefringence_at_long_wavelengths": 0.016, "birefringence_at_589_nm": 0.029, "abbe_number": null, "onset_of_direct_absorption_at_1_per_μm_eV": 3.17, "onset_above_band_gap_eV": 0.72, "onset_of_direct_absorption_at_10_per_μm_eV": 3.45, "direct_absorption_at_589_nm_per_μm": 0, "efficiency_of_an_ideal_solar_cell_0.5_μm_thick_by_direct_absorption_percent": 3.1}, "ground_state": {"method": "r²SCAN", "program": "dft", "energy_above_hull_meV_per_atom": 0, "magnetic_order": "ferromagnetic", "kind_of_order_is_decided_in_this_method": false}, "notes_on_the_results": {"notes": ["Every transition is moved up by 1.51 eV, which makes the least direct gap 2.51 eV, as in HSE06. The band gap in HSE06 is 2.46 eV, and without phonons nothing is absorbed between the two.", "The transition across r²SCAN's least direct gap, at a point near k = (0.37, 0, 0), is forbidden or nearly so: its Kane energy 2|p|²/m is under 0.01 eV. No transition at that point up to 3.0 eV higher has a mean Kane energy of 1 eV.", "Direct absorption that is under 1 per μm, but can still matter in a thick piece, begins at the least direct gap of 2.51 eV.", "Some polarisation reaches 1 per μm at 2.51 eV, and each has done so by 3.18 eV. But they don't all reach it at once until 3.41 eV. By axis, it is first reached at 3.17 eV across c and 2.51 eV along c.", "Up to 10 eV, the mean ε₂, smoothed by 0.1 eV, has 7 peaks, of which the lowest in energy and the most prominent are 1.1 at 3.5 eV, 3.0 at 5.7 eV, 2.6 at 6.6 eV and 1.9 at 7.9 eV.", "The mean index rises by 0.0421 from 656 to 486 nm, for an Abbe number of 15.0, which doesn't count, since the crystal absorbs at or near those wavelengths.", "Sunlight (AM1.5G) offers 6.7 mA/cm² above the band gap of 2.46 eV, of which a film 500 nm thick on a mirror, with no reflection at its front, absorbs 1.6. With only the radiative loss of a perfect absorber with that gap, a film's efficiency would be 3.1%. That is as uncertain as the absorption near the edge.", "The shift exceeds the gap that it corrects, so the strength of the absorption near the edge is uncertain. Where that absorption is strong, the index is uncertain too, even at long wavelengths. In a magnet one shift for all transitions is crude, and those within an ion's own shell, which colour many such crystals, are missing. With Am, spin–orbit coupling could lower the edge by anything from almost nothing to about 1.2 eV, and no value from this spectrum is corrected for that. If p, d or f levels of Am form a band edge, spin–orbit coupling mixes them, which can brighten a weak or forbidden transition, though not one that parity forbids, and can shrink the spread between polarisations. r²SCAN misplaces the f levels of Am, so the transitions from or to them are unreliable.", "The remaining notes are on the crystal's structure and ground state.", "The ground state's moments on americium are the spins alone, without the orbital moments that spin–orbit coupling brings. The real moments on americium, and their order, may be quite different, or they may vanish.", "The magnetic order is undecided, since the lowest states are too close to rank with confidence.", "The gap depends on the order: in r²SCAN and on the same k-points, another state, with opposed spins and no net moment, has a gap that is 0.05 eV wider."]}, "run_times": {"this_property": ["HSE06 single point with band energies, 2 runs (12 atoms, 32 k-points, bands at 3 k-points, spin-polarised): 64 s to 1.8 min each on 16 vCPUs.", "PBEsol+U single point, 2 runs (12 atoms, 16 k-points, spin-polarised): 4 to 12 s each on 4 vCPUs.", "PBEsol+U search for the lowest filling of the orbitals (12 atoms, 16 k-points, spin-polarised, light settings): 4.0 min on 4 vCPUs (Intel Xeon).", "r²SCAN single point with independent-particle optics, 2 runs (12 atoms, 256 k-points, spin-polarised): 1.8 min (1 k-point for the optics, 29 empty bands) and 3.5 min (54 empty bands, k·p interpolation between the k-points) on 4 vCPUs.", "Together these used 84 vCPU-minutes."]}}